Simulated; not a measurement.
{"formula": "Nb3Cr3N", "space_group": "Fd-3m", "property": "orbital make-up of the electronic states", "method": {"name": "r²SCAN, with Löwdin's projections of the states", "program": "our DFT code", "known_error": "In our tests on 61 crystals, our DFT code and VASP agreed within 0.05 eV on a centre and 1 point on a share nine times in ten, but another choice of orbitals often changes a share by 10 to 60% of itself, and typically moves a centre by 0.1 eV, or by 0.3 for an early metal's d and 0.7 for a metal's p."}, "notes": ["Our DFT code projects the states on free atoms' orbitals, made orthogonal by Löwdin's method, and our own script averages over energy, so counts and shares are approximate.", "A shell's centre is the mean energy of the middle 80% of its filled states, over all its element's atoms, and its marks are the means around their 10% and 90% points. Its count includes its share of the bonds, so a formally empty shell has one too.", "What a shell has below the lowest energy that is counted, as in the 2s bands of N, O and F, is left out, so its count can be short.", "Energies are from the Fermi level, and states are counted down to −12 eV. A shell may have gaps between its marks, so its centre is a mean and needn't be a level. Weight in a distant band can pull a mark far out, and the centre too.", "Densities of states are of both spins, and are converged to about 5%, except beside narrow peaks and in dips. Those at the Fermi level are averaged over about 0.1 eV, so beside a steep edge they take in its tail.", "The rest of the states lies in shells that aren't named, such as most elements' outer s, or in no orbital, as between the atoms. Most metals' empty p shells aren't projected on, so their neighbours' counts and shares take in part of that weight.", "The remaining notes are on the crystal's structure and ground state.", "r²SCAN can give a metal moments that are too large, or that the real one lacks, and can choose the wrong order.", "r²SCAN puts the magnetic metals Cr, Fe and Co too low in energy beside many of their compounds, so this crystal's energy above the hull may be too high."], "structure": {"origin_choice": 2, "cell": {"a": 11.461}, "sites": [["Nb", "48f", 0.4326, 0.125, 0.125], ["Cr", "16c", 0, 0, 0], ["Cr", "32e", 0.2039, 0.2039, 0.2039], ["N", "16d", 0.5, 0.5, 0.5]], "relaxed_in": "r²SCAN", "starting_structure": "a calculated one from the Materials Project"}, "values": {"filled_shells": {"Nb 4d": {"electrons_per_atom": 4.0, "centre_eV": -2.61, "lower_mark_eV": -5.9, "upper_mark_eV": -0.7}, "Cr 3d": {"electrons_per_atom": 5.1, "centre_eV": -2.08, "lower_mark_eV": -3.6, "upper_mark_eV": -0.7}, "N 2p": {"electrons_per_atom": 4.0, "centre_eV": -5.94, "lower_mark_eV": -7.1, "upper_mark_eV": -3.6}}, "states_at_the_fermi_level_per_eV_per_atom": 0.69, "mean_states_per_eV_per_atom_in_ranges_from_the_fermi_level": {"−1.5 to 0 eV": 0.86, "−0.3 to 0 eV": 0.44, "0 to 0.3 eV": 0.89, "0 to 1.5 eV": 0.97}, "shares_at_the_fermi_level_percent": {"Cr 3d": 54, "Nb 4d": 38, "N 2p": 1, "the rest": 6}, "states_at_the_fermi_level_per_eV_per_atom_of_its_element": {"Nb 4d": 0.61, "Cr 3d": 0.87, "N 2p": 0.06}}, "ground_state": {"method": "r²SCAN", "program": "our DFT code", "energy_above_hull_meV_per_atom": 107, "magnetic_order": "ferrimagnetic"}, "notes_on_the_results": {"notes": ["Within 1.5 eV of the Fermi level the density of states, per eV and atom and averaged over about 0.1 eV, is highest (1.16) at +0.75 eV. Within 1.5 eV of the Fermi level it is lowest (0.39) at −0.20 eV."]}, "run_times": {"this_property": ["Our DFT code, r²SCAN single point with density of states (28 atoms, 6×6×6 k-mesh, 10×10×10 k-mesh for the density of states, spin-polarised): 4.4 min on 16 vCPUs (Intel Xeon)."]}}